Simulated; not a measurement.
{"property": "core-level binding energies and their shifts (XPS)", "surface": "bare RuAl(110)", "species": "AlMe2Cl (chlorodimethylaluminium), after a reaction on the surface. It is split into C2H6Al (bonded to the surface's Ru) and Cl (bonded to the surface's Al and Ru). Within the adsorbate 1 Al–Cl bond opened.", "structure_from": "r²SCAN+rVV10 in our DFT code relaxed it, after a search with a learned potential. That search was for the whole adsorbate and met this product on the way, so other products may lie lower, and the barrier to it wasn't calculated. In that functional it lies at -2.48 eV from the clean slab and the free adsorbate.", "series": ["Core levels of the products of the adsorption of the methylaluminium chlorides on bare RuAl(110), changing the number of Cl", "Core levels of the products of the adsorption of compounds of Al on bare RuAl(110), changing the ligands", "Core levels of the products of the adsorption of AlMe2Cl on bare silicides and aluminides, changing the compound"], "slab": "The slab was cut from the bulk crystal, with 4 atomic layers. The lowest 2 are held at the bulk's places. Here its cell has 32 Ru, 33 Al, 2 C, 6 H and Cl in all, on 1.00 nm², which makes 1.00 of the added species per nm².", "definition": "A binding energy is the energy that takes one electron out of that atom's core shell, with the other electrons relaxed and the nuclei held, as in the main line of an X-ray photoelectron spectrum (XPS). It counts from the Fermi level. For a shift from a gas, the clean face's work function is added. A shift is this line less the other, so that a positive one is a higher binding energy. Its initial-state part is the change in the depth of the shell's Kohn–Sham level without a hole, and its final-state part is the rest, which is negative where the hole is better screened. Satellites, multiplets and vibrations are left out.", "method": "Plane-wave PAW DFT in VASP 6.6.1, in r²SCAN, RPBE and PBEsol, all on that one structure, with a cutoff of 450 eV, real-space projectors, Gaussian smearing of 0.15 eV, a Γ-centred 3×3 mesh, and the Coulomb kernel cut off across the vacuum. The PAW files are Ru, Al_GW, C, H and Cl_GW. Each energy is the difference of two self-consistent total energies, with and without the hole (ΔSCF). The hole is spherical and has no spin, and the rest of the core is frozen. The runs have no spin. The electron goes to the Fermi level. Our own classical correction, for a charge and its mirror image with the calculated dipole, takes out the repulsion of the hole's periodic images. Charges are Bader's, from critic2, and count the hole's own. They're only a rough guide to a shift, since a hole makes its atom's basin swell, and the border between two atoms of one element moves easily. So a species' gain of Bader electrons overstates what the hole draws from the slab, most of all where its atom is bonded to the surface. A bond here is a distance within about 0.4 Å of the sum of two covalent radii. For H that is 0.3 Å, so a line's fragment may be named without an H that bridges to the surface.", "scale": "The calculation gives only differences, so each functional is made to match one measured line of each element, which no shift depends on: Al 2p3/2 at 72.7 eV from the Fermi level in aluminium (as given by Preobrajenski et al., 2021); Cl 2p3/2 at 207.39 eV in HCl gas (as given by Beach, 1985); C 1s at 290.84 eV in CH4 gas (as given by Wang and Chong, 2025); Ru 3d5/2 at 280 eV from the Fermi level in ruthenium (as given by the X-Ray Data Booklet).", "known_errors": "Our lab check was on faces of metals, clean and with atoms or small molecules. r²SCAN missed 19 measured shifts of the substrate's own top atoms by 0.07 eV on average, or 20% of their mean size (RPBE by 0.06 eV and PBEsol by 0.06 eV), and by 0.1 at most, and had the right sign in 15 of the 15 of 0.2 eV or more. It missed 34 binding energies by 0.20 eV on average, or 0.05% (RPBE by 0.26 eV and PBEsol by 0.27 eV), and by 0.7 at most. In a change of those from one species or surface to another it missed by 0.29 eV, or 23% of the changes' mean size. That met our own marks. It had no case like this one, with such a species on this sort of substrate, so these values' errors may be larger. The scale of Al and Ru is set in a metallic crystal, and carries over to other materials less well. On such scales r²SCAN's binding energies of gases were off from measurements by -0.1 to +0.1 eV for Sn, -1.2 to -0.3 eV for Ti, -1.1 to -0.3 eV for Cr, +0.3 to +0.4 eV for Fe and +0.2 to +0.9 eV for Co (at most 0.3%), and no other element was tested. A distance between such a line and another element's has that error too, and shifts between like compounds should be surer. On the molecules by which we chose the PAW files, r²SCAN's shifts differed on average from those of all-electron PySCF, whose whole core relaxes, by 0.15 eV for Al (6%; 6 molecules; 0.09 eV in the final-state part alone), 0.09 eV for Cl (3%; 7 molecules; 0.03 eV in the final-state part alone), 0.05 eV for C (1%; 10 molecules; 0.03 eV in the final-state part alone) and 0.34 eV for Ru (5%; 3 molecules; 0.07 eV in the final-state part alone). In tests on Al, Cu or Ru, a line moved by 0.02 eV on average and 0.07 at most with the holes twice as far apart, at the same coverage (6 holes, in PBEsol); by 0.01 eV on average and 0.02 at most with a finer k-mesh (6 holes, in PBEsol); by 0.04 eV on average and 0.14 at most with a cutoff of 600 eV and exact projectors (6 holes, in r²SCAN). At the top of a tall species the holes' distance moved one by 0.11 eV. No thicker slab of a metal was tested. No shift of a surface species from a free molecule was checked against measurements, and such a one also has the error of the face's vacuum level. The lines are for this coverage, and include the field of the species in the other cells. In three PBEsol tests outside metals, a quarter of the coverage moved a line by 0.14 to 0.37 eV, or 14 to 27% of the species' change to the vacuum level. A line also depends on its structure: bonds 0.02 Å shorter moved one molecule's Hf 4f by 0.22 eV.", "substrate": {"about": "Its own lines are of a hole in a supercell of 128 atoms of the bulk crystal, at the slab's calculated lattice. The scales' crystals have lattices of their own, so even a pure metal's line can differ a little from the one that sets its scale.", "binding_energy_eV": {"Ru 3d5/2": {"r²SCAN": 278.67, "RPBE": 278.71, "PBEsol": 278.68}, "Al 2p3/2": {"r²SCAN": 71.62, "RPBE": 71.71, "PBEsol": 71.67}}, "clean_face's_work_function_eV": {"r²SCAN": 4.75, "RPBE": 4.58, "PBEsol": 4.8}, "work_function_with_the_species_in_r²SCAN_eV": 4.53}, "lines": [{"line": "Al 2p3/2", "atom": "Al1", "which_is": "Al in C2H6Al, bonded to 2 C, and to 2 Ru of the surface", "atoms_like_it_with_itself": 1, "bond_lengths_ang": {"C": [1.95, 2.16], "surface Ru": [2.44, 2.48]}, "height_over_the_clean_face's_outermost_heavy_atom_ang": 2.0, "binding_energy_eV": {"r²SCAN": 72.59, "RPBE": 72.64, "PBEsol": 72.61}, "shifts": [{"from": "the substrate's own line", "eV": {"r²SCAN": 0.97, "RPBE": 0.93, "PBEsol": 0.94}, "initial-state_part_in_r²SCAN_eV": 0.8, "final-state_part_in_r²SCAN_eV": 0.17}, {"from": "free AlMe2Cl's Al bonded to 2 C and Cl", "eV": {"r²SCAN": -3.12, "RPBE": -3.11, "PBEsol": -2.96}, "initial-state_part_in_r²SCAN_eV": 0.03, "final-state_part_in_r²SCAN_eV": -3.15}], "in_r²SCAN": {"bader_charge_without_and_with_the_hole_e": [2.0, 1.11], "species'_gain_of_bader_electrons_with_the_hole": 1.63, "correction_for_the_hole's_images_already_included_eV": -0.01}}, {"line": "Cl 2p3/2", "atom": "Cl2", "which_is": "Cl, bonded to Al and 2 Ru of the surface", "atoms_like_it_with_itself": 1, "bond_lengths_ang": {"surface Al": [2.46], "surface Ru": [2.49, 2.51]}, "height_over_the_clean_face's_outermost_heavy_atom_ang": 1.9, "binding_energy_eV": {"r²SCAN": 198.85, "RPBE": 198.9, "PBEsol": 198.97}, "shifts": [{"from": "free AlMe2Cl's Cl bonded to Al", "eV": {"r²SCAN": -1.75, "RPBE": -1.81, "PBEsol": -1.6}, "initial-state_part_in_r²SCAN_eV": 1.61, "final-state_part_in_r²SCAN_eV": -3.36}], "in_r²SCAN": {"bader_charge_without_and_with_the_hole_e": [-0.66, -0.12], "species'_gain_of_bader_electrons_with_the_hole": 0.53, "correction_for_the_hole's_images_already_included_eV": -0.01}}, {"line": "C 1s", "atom": "C3", "which_is": "C in C2H6Al, bonded to 3 H and Al, and to Ru of the surface", "atoms_like_it_with_itself": 1, "bond_lengths_ang": {"H": [1.09, 1.1, 1.1], "Al": [2.16], "surface Ru": [2.32]}, "height_over_the_clean_face's_outermost_heavy_atom_ang": 2.4, "binding_energy_eV": {"r²SCAN": 283.53, "RPBE": 283.61, "PBEsol": 283.66}, "shifts": [{"from": "free AlMe2Cl's C bonded to 3 H and Al", "eV": {"r²SCAN": -1.63, "RPBE": -1.69, "PBEsol": -1.53}, "initial-state_part_in_r²SCAN_eV": 1.24, "final-state_part_in_r²SCAN_eV": -2.87}], "in_r²SCAN": {"bader_charge_without_and_with_the_hole_e": [-0.56, -1.3], "species'_gain_of_bader_electrons_with_the_hole": 0.63, "correction_for_the_hole's_images_already_included_eV": -0.03}}, {"line": "C 1s", "atom": "C4", "which_is": "C in C2H6Al, bonded to 3 H and Al", "atoms_like_it_with_itself": 1, "bond_lengths_ang": {"H": [1.09, 1.09, 1.09], "Al": [1.95]}, "height_over_the_clean_face's_outermost_heavy_atom_ang": 3.8, "binding_energy_eV": {"r²SCAN": 283.31, "RPBE": 283.41, "PBEsol": 283.43}, "shifts": [{"from": "free AlMe2Cl's C bonded to 3 H and Al", "eV": {"r²SCAN": -1.85, "RPBE": -1.89, "PBEsol": -1.77}, "initial-state_part_in_r²SCAN_eV": 0.19, "final-state_part_in_r²SCAN_eV": -2.04}], "in_r²SCAN": {"bader_charge_without_and_with_the_hole_e": [-0.74, -1.35], "species'_gain_of_bader_electrons_with_the_hole": 0.62, "correction_for_the_hole's_images_already_included_eV": -0.17}}, {"line": "Ru 3d5/2", "atom": "Ru5", "which_is": "surface Ru bonded to 6 Al and 4 Ru, and to C and Al of the species", "atoms_like_it_with_itself": 1, "bond_lengths_ang": {"Al": [2.56, 2.57, 2.59, 2.6, 2.67, 2.71], "Ru": [2.94, 3.06, 3.11, 3.14], "species C": [2.32], "species Al": [2.44]}, "height_over_the_clean_face's_outermost_heavy_atom_ang": 0.2, "binding_energy_eV": {"r²SCAN": 278.9, "RPBE": 278.93, "PBEsol": 278.89}, "shifts": [{"from": "the substrate's own line", "eV": {"r²SCAN": 0.24, "RPBE": 0.22, "PBEsol": 0.21}, "initial-state_part_in_r²SCAN_eV": 0.22, "final-state_part_in_r²SCAN_eV": 0.02}], "in_r²SCAN": {"bader_charge_without_and_with_the_hole_e": [-1.85, -1.64], "correction_for_the_hole's_images_already_included_eV": 0.0}}, {"line": "Al 2p3/2", "atom": "Al6", "which_is": "surface Al bonded to 6 Ru and 4 Al, and to Cl of the species", "atoms_like_it_with_itself": 1, "bond_lengths_ang": {"Ru": [2.53, 2.53, 2.57, 2.57, 2.67, 2.68], "Al": [2.85, 2.95, 2.97, 3.01], "species Cl": [2.46]}, "height_over_the_clean_face's_outermost_heavy_atom_ang": 0.0, "binding_energy_eV": {"r²SCAN": 72.41, "RPBE": 72.46, "PBEsol": 72.43}, "shifts": [{"from": "the substrate's own line", "eV": {"r²SCAN": 0.79, "RPBE": 0.76, "PBEsol": 0.76}, "initial-state_part_in_r²SCAN_eV": 0.85, "final-state_part_in_r²SCAN_eV": -0.06}], "in_r²SCAN": {"bader_charge_without_and_with_the_hole_e": [1.93, 0.47], "correction_for_the_hole's_images_already_included_eV": 0.0}}, {"line": "Ru 3d5/2", "atom": "Ru7", "which_is": "surface Ru bonded to 6 Al and 4 Ru, and to Al of the species", "atoms_like_it_with_itself": 1, "bond_lengths_ang": {"Al": [2.57, 2.57, 2.57, 2.59, 2.61, 2.61], "Ru": [2.79, 2.96, 2.99, 3.14], "species Al": [2.48]}, "height_over_the_clean_face's_outermost_heavy_atom_ang": 0.0, "binding_energy_eV": {"r²SCAN": 278.64, "RPBE": 278.67, "PBEsol": 278.65}, "shifts": [{"from": "the substrate's own line", "eV": {"r²SCAN": -0.03, "RPBE": -0.03, "PBEsol": -0.03}, "initial-state_part_in_r²SCAN_eV": 0.01, "final-state_part_in_r²SCAN_eV": -0.04}], "in_r²SCAN": {"bader_charge_without_and_with_the_hole_e": [-2.23, -1.96], "correction_for_the_hole's_images_already_included_eV": 0.0}}, {"line": "Ru 3d5/2", "atom": "Ru8", "which_is": "surface Ru bonded to 6 Al and 4 Ru, and to Cl of the species", "atoms_like_it_with_itself": 2, "bond_lengths_ang": {"Al": [2.52, 2.58, 2.58, 2.6, 2.64, 2.68], "Ru": [2.9, 3.0, 3.01, 3.04], "species Cl": [2.51]}, "height_over_the_clean_face's_outermost_heavy_atom_ang": 0.1, "binding_energy_eV": {"r²SCAN": 278.61, "RPBE": 278.65, "PBEsol": 278.65}, "shifts": [{"from": "the substrate's own line", "eV": {"r²SCAN": -0.05, "RPBE": -0.05, "PBEsol": -0.04}, "initial-state_part_in_r²SCAN_eV": 0.09, "final-state_part_in_r²SCAN_eV": -0.14}], "in_r²SCAN": {"bader_charge_without_and_with_the_hole_e": [-1.54, -1.4], "correction_for_the_hole's_images_already_included_eV": 0.0}}], "agreement_of_the_functionals": {"shifts_whose_sign_they_agree_on": 7, "shifts_whose_sign_they_disagree_on": 0, "other_shifts_within_0.1_eV_of_zero_in_one_or_more": 2, "their_mean_span": "0.09 eV, or 7% of the shifts' mean size"}, "clean_face's_top_atoms'_binding_energies_in_r²SCAN_eV": ["Ru bonded to 6 Al and 4 Ru, 0.0 Å deep: 278.53", "Al bonded to 6 Ru and 4 Al, 0.0 Å deep: 71.71", "Al bonded to 8 Ru and 6 Al, 2.1 Å deep: 71.68", "Ru bonded to 8 Al and 6 Ru, 2.1 Å deep: 278.81"], "structure": {"about": "In Å, with z along the outward normal. The atoms with lines are numbered, and the rest of the species and the slab's nearest atoms follow.", "cell_ang": [[11.907, 0.0, 0.0], [-5.954, 8.42, 0.0], [0.0, 0.0, 21.0]], "atoms": ["Al1 0.00 0.00 0.00", "Cl2 -0.12 3.46 -0.04", "C3 -2.10 0.19 0.45", "C4 0.80 -0.10 1.78", "Ru5 -1.64 -0.03 -1.81", "Al6 -0.08 2.01 -2.02", "Ru7 1.49 -0.02 -1.98", "Ru8 1.35 4.27 -1.92", "H 0.45 0.72 2.41", "H 1.89 -0.05 1.73", "H 0.53 -1.04 2.26", "H -3.18 0.19 0.29", "H -1.89 1.12 0.99", "H -1.94 -0.65 1.14", "Ru -1.55 4.24 -1.92", "Al 2.84 6.30 -2.02", "Ru -1.57 2.11 -4.07", "Ru 1.39 2.12 -4.07", "Al 2.90 0.01 -4.13", "Al 2.91 -2.16 -2.00", "Al -0.10 4.23 -4.05", "Al 2.86 2.18 -1.97", "Al -3.05 2.14 -2.01", "Al -0.12 6.41 -2.03", "Al -0.08 -2.09 -2.01", "Al -0.11 0.00 -4.05", "Al 2.86 4.23 -4.08", "Al -3.06 0.01 -4.07", "Ru -4.58 0.04 -2.01", "Ru 4.28 0.03 -2.00", "Ru 1.39 -2.10 -4.08", "Ru 1.39 6.34 -4.09", "Ru 4.36 4.24 -2.01", "Ru -1.58 -2.09 -4.07"]}, "run_times": ["the ground state of a slab in VASP, in PBEsol and then RPBE and then r²SCAN (74 atoms): 963 s on 16 vCPUs (AMD EPYC).", "a core hole of a slab in VASP, in PBEsol and then RPBE and then r²SCAN, 8 runs (74 atoms): 722 to 1,224 s each on 16 vCPUs (AMD EPYC, Intel Xeon)."]}